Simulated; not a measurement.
{"formula": "Cu(C4H4N2)(NO3)2·2H2O", "space_group": "C2/c", "property": "a calculation that gave no result", "of": {"calculation": "magnetocrystalline anisotropy", "settings": {"functional": "r2SCAN", "self-consistent": false}}, "method": {"name": "magnetocrystalline anisotropy, for the crystal as relaxed in r²SCAN+rVV10", "program": "dft"}, "notes": ["The remaining notes are on the crystal's structure and ground state.", "Without a U, the gap in r²SCAN+rVV10 of a compound with moments on an open d shell can be several times too narrow.", "r²SCAN+rVV10 can choose the wrong magnetic order, or give one to a crystal that really has none."], "structure": {"cell": {"a": 11.714, "b": 11.385, "c": 7.411, "beta": 112.22}, "sites": [["Cu", "4c", 0.25, 0.25, 0], ["C", "4e", 0, 0.0297, 0.25], ["C", "4e", 0, 0.7945, 0.25], ["C", "8f", 0.1005, 0.0333, 0.8718], ["O", "8f", 0.1307, 0.2352, 0.5043], ["O", "8f", 0.1329, 0.4165, 0.415], ["O", "8f", 0.1394, 0.3641, 0.0621], ["O", "8f", 0.1977, 0.3734, 0.7218], ["N", "8f", 0.101, 0.1509, 0.8678], ["N", "8f", 0.1537, 0.3393, 0.5477], ["H", "4e", 0, 0.1246, 0.25], ["H", "4e", 0, 0.6998, 0.25], ["H", "8f", 0.1393, 0.4452, 0.0145], ["H", "8f", 0.1395, 0.3709, 0.1948], ["H", "8f", 0.1819, 0.0094, 0.4737]], "relaxed_in": "r²SCAN+rVV10", "starting_structure": "a measured one from the Crystallography Open Database"}, "ground_state": {"method": "r²SCAN+rVV10", "program": "dft", "energy_above_hull_meV_per_atom": 460, "magnetic_order": "antiferromagnetic"}, "notes_on_the_results": {"notes": ["The anisotropy is not settled, since second variation couldn't be solved, and self-consistent runs alone aren't made for an order of so low a symmetry. The finest k-mesh has 27 points, with a smearing of 0.05 eV.", "The remaining notes are on the crystal's structure and ground state.", "Its volume ends 6% smaller than in the measured structure from which it began. The calculation leaves out thermal and zero-point expansion."]}, "run_times": {"this_calculation": ["r²SCAN single point with force-theorem magnetic anisotropy, stopped by an error (50 atoms, 3×3×3 k-mesh, spin-polarised): 92 s on 16 vCPUs (AMD EPYC).", "r²SCAN single point (50 atoms, 3×3×3 k-mesh, spin-polarised): 47 s on 16 vCPUs (AMD EPYC).", "pymatgen, Ewald sums of magnetic dipoles: 2 s on 4 vCPUs (Intel Xeon).", "Together these used 37 vCPU-minutes."]}}